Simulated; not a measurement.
{"formula": "Hf2TaAl", "space_group": "P4/mmm", "property": "Bader charges", "method": {"name": "r²SCAN, with Bader's analysis of the density", "program": "our DFT code", "known_error": "In our tests on over 100 crystals, our DFT code's and VASP's mean charges of an element differed by 0.01 e in the median, and by about 0.3 e at most, in perchlorates, where our DFT code's match a calculation with all the electrons."}, "notes": ["A Bader charge is not an oxidation state: in a salt it's usually smaller, and in an alloy it also counts how the atoms share the space.", "Our own script averages the atoms' charges, and gives any maximum of the density on a bond between two like atoms of a non-metal or metalloid to those atoms.", "Electrons between the atoms, as in an electride, count as an atom's unless the density has a maximum there.", "The values leave out spin–orbit coupling."], "structure": {"cell": {"a": 3.455, "c": 6.518}, "sites": [["Hf", "2g", 0, 0, 0.2474], ["Ta", "1c", 0.5, 0.5, 0], ["Al", "1d", 0.5, 0.5, 0.5]], "relaxed_in": "r²SCAN", "starting_structure": "a calculated one from the Alexandria database"}, "values": {"mean_charges_e": {"Hf": 0.82, "Ta": -0.83, "Al": -0.82}, "mean_basin_volumes_Å3": {"Hf": 17.1, "Ta": 23.0, "Al": 20.7}}, "ground_state": {"method": "r²SCAN", "program": "our DFT code", "energy_above_hull_meV_per_atom": 85, "magnetic_order": "none"}, "run_times": {"this_property": ["Our DFT code, r²SCAN single point with Bader charges (4 atoms, 2,700 k-points): 35 s on 4 vCPUs (Intel Xeon)."]}}